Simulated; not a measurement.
{"formula": "BaCaGaGe", "space_group": "Amm2", "property": "Bader charges", "method": {"name": "r²SCAN, with Bader's analysis of the density", "program": "our DFT code", "known_error": "In our tests on over 100 crystals, our DFT code's and VASP's mean charges of an element differed by 0.01 e in the median, and by about 0.3 e at most, in perchlorates, where our DFT code's match a calculation with all the electrons."}, "notes": ["A Bader charge is not an oxidation state: in a salt it's usually smaller, and in an alloy it also counts how the atoms share the space.", "Our own script averages the atoms' charges, and gives any maximum of the density on a bond between two like atoms of a non-metal or metalloid to those atoms.", "Electrons between the atoms, as in an electride, count as an atom's unless the density has a maximum there."], "values": {"mean_charges_e": {"Ba": 1.16, "Ca": 1.35, "Ga": -1.05, "Ge": -1.45}, "mean_basin_volumes_Å3": {"Ba": 31.2, "Ca": 17.7, "Ga": 36.9, "Ge": 37.4}}, "structure": {"cell": {"a": 4.237, "b": 4.63, "c": 12.565}, "sites": [["Ba", "2a", 0, 0, 0], ["Ca", "2b", 0.5, 0, 0.2677], ["Ga", "2a", 0, 0, 0.7182], ["Ge", "2b", 0.5, 0, 0.5971]], "relaxed_in": "r²SCAN", "starting_structure": "a calculated one from the Alexandria database"}, "ground_state": {"method": "r²SCAN", "program": "our DFT code", "energy_above_hull_meV_per_atom": 63, "magnetic_order": "none"}, "run_times": {"this_property": ["Our DFT code, r²SCAN single point with Bader charges (4 atoms, 1,760 k-points): 38 s on 4 vCPUs (AMD EPYC)."]}}